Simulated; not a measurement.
{"formula": "K2TlF3", "space_group": "C2/m", "property": "band gap", "method": {"name": "HSE06, without phonons or spin–orbit coupling, but for the values that name the coupling", "program": "dft", "known_error": "In our tests on ten halides of Tl or Pb, HSE06 without spin–orbit coupling missed the measured gap by 0.3 eV on average, either way."}, "notes": ["HSE06's band edges were sought on its k-mesh, at points where the ground state's bands lie at or near their edges, and where its own levels pointed to a narrower gap. So a place that symmetry doesn't fix is usually taken from those bands, and is only rough.", "The change that spin–orbit coupling makes to the gap is from HSE06 made self-consistent with it.", "In our tests on five halides of Tl or Pb, HSE06's gap with the coupling was 0.4 to 1.0 eV narrower than the measured one.", "Coordinates of k are in the reciprocal axes of the conventional cell."], "structure": {"cell": {"a": 6.606, "b": 11.439, "c": 6.64, "beta": 109.39}, "sites": [["K", "2a", 0, 0, 0], ["K", "2d", 0, 0.5, 0.5], ["K", "4g", 0, 0.332, 0], ["Tl", "4h", 0, 0.1664, 0.5], ["F", "4i", 0.2617, 0, 0.7594], ["F", "8j", 0.2493, 0.3377, 0.7605]], "relaxed_in": "r²SCAN", "starting_structure": "a calculated one from the Alexandria database"}, "values": {"band_gap_eV": 4.96, "gap_type": "indirect", "valence_top_at": "near k = (0.06, 0, −0.23)", "conduction_bottom_at": "near k = (0.34, 1, −0.02)", "least_direct_gap_eV": 5.11, "least_direct_gap_at": "zone-boundary point k = (0, 0, 0.5)", "band_gap_with_spin_orbit_eV": 4.75, "least_direct_gap_with_spin_orbit_eV": 4.94}, "ground_state": {"method": "r²SCAN", "program": "dft", "energy_above_hull_meV_per_atom": 19, "band_gap_eV": 4.26, "band_gap_with_spin_orbit_eV": 4.04, "magnetic_order": "none"}, "run_times": {"this_property": ["HSE06 single point with band energies, 2 runs (12 atoms, 3×3×3 k-mesh): 13 s (bands at 8 k-points) and 14 s (bands at 3 k-points) on 16 vCPUs (Intel Xeon).", "HSE06+SOC single point with band energies (12 atoms, 3×3×3 k-mesh, bands at 3 k-points): 94 s on 16 vCPUs (Intel Xeon).", "Together these used 32 vCPU-minutes."]}}